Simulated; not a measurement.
{"formula": "RuP4", "space_group": "P-1", "property": "the gap's shift by zero-point motion and by warming, and its slope", "method": {"name": "the gap with temperature, starting from the crystal as relaxed in r²SCAN", "program": "VASP 6.6.1; our DFT code; the learned potential PET-OMAD; the learned potential PET-MAD", "settings": {"functional": "r2SCAN"}, "run_in": "r²SCAN", "by_quantity": ["band gap: r²SCAN's gap plus its shift to 300 K, by r²SCAN's harmonic phonons, and in part a learned potential's expansion of a structure that it relaxed and DFT didn't", "slope of the gap with temperature, zero-point shift of the gap: r²SCAN's harmonic phonons, and in part a learned potential's expansion of a structure that it relaxed and DFT didn't"], "in_general": "Second-order perturbation theory (Allen, Heine and Cardona, non-adiabatic) shifts the ground state's band edges by PBEsol's or r²SCAN's harmonic phonons, corrected for long polar waves. Thermal expansion comes from a learned potential, which relaxes the crystal itself, and its effect from the ground state's method. Anharmonicity, spin–orbit coupling and excitons are omitted. PBE's zero-point shifts mostly lie within 25% of measured ones (Miglio and others, 2020), and slopes are usually too gentle. A run that names no functional takes r²SCAN where the tool allows that for the crystal, and otherwise PBEsol. In our tests on 15 crystals, r²SCAN's zero-point shifts were 40% over measured ones at the median. PBEsol's shifts are ABINIT's or Quantum ESPRESSO 7.5's, with our own pseudopotentials. r²SCAN's are VASP's, from displaced supercells. Our scripts join the sums and work out α, the expansion, supercells' force constants and, outside ABINIT, the longest waves."}, "structure": {"cell": {"a": 4.732, "b": 7.17, "c": 7.548, "alpha": 111.1, "beta": 90.37, "gamma": 100.52}, "sites": [["Ru", "1a", 0, 0, 0], ["Ru", "2i", 0.0587, 0.6265, 0.3291], ["P", "2i", 0.1787, 0.1616, 0.7849], ["P", "2i", 0.2059, 0.7042, 0.8759], ["P", "2i", 0.273, 0.4272, 0.4508], ["P", "2i", 0.3409, 0.914, 0.5625], ["P", "2i", 0.3912, 0.1691, 0.2316], ["P", "2i", 0.4016, 0.6317, 0.0993]], "relaxed_in": "r²SCAN", "starting_structure": "a measured one from the Crystallography Open Database"}, "values": {"zero-point_shift_of_the_gap_with_r²SCAN's_phonons_in_meV": -109, "shift_of_the_gap_at_300_K_from_the_static_crystal's_with_r²SCAN's_phonons_in_meV": -176, "change_of_the_gap_with_temperature_near_300_K_with_r²SCAN's_phonons_in_meV/K": -0.408, "change_of_the_gap_with_temperature_near_300_K_at_a_fixed_lattice_with_r²SCAN's_phonons_in_meV/K": -0.408, "zero-point_shift_of_the_gap_at_a_fixed_lattice_with_r²SCAN's_phonons_in_meV": -107, "shift_of_the_gap_at_300_K_at_a_fixed_lattice_with_r²SCAN's_phonons_in_meV": -175, "band_gap_at_300_K_with_r²SCAN's_phonons_in_eV": 1.14, "Fröhlich_coupling_α_of_the_more_strongly_coupled_carrier_with_r²SCAN's_phonons": 0.2}, "notes_on_the_results": {"notes": ["The gap with temperature, by the non-adiabatic theory of Allen, Heine and Cardona in VASP, with r²SCAN's electrons and harmonic phonons in the ground state's own cell. Between the ground state's band edges this calculation has a gap of 1.33 eV.", "At a fixed lattice, zero-point motion moves the valence edge (at a point near k = (−0.23, 0.37, 0.23)) by +54 meV and the conduction edge (at a point near k = (−0.18, 0.06, 0.36)) by −54, and so the gap by −107. At 300 K these are +88, −87 and −175 meV.", "For comparison, the long-range field of polar phonons alone would bind a hole by 8 meV (α = 0.2, with ⟨√m⟩² = 0.7 electron masses), and an electron by 6 meV (α = 0.17, with ⟨√m⟩² = 0.51 electron masses). That is Fröhlich's αħω, with ε∞ = 15.4, ε₀ = 19.0 and a mean polar phonon of 39 meV. The Born charges and ε∞ are by perturbation theory in our DFT code, with r²SCAN.", "The phonons' mean energy is 40 meV. The atoms' root mean square displacements along one axis at 0 and 300 K are, in pm: P 4.2 and 5.9; Ru 3.0 and 5.0.", "The thermal expansion is by the quasi-harmonic approximation to first order, in the learned potential PET-OMAD, on a structure that the potential relaxed and DFT didn't. Put on the ground state's own cell, it changes the volume by +0.53% at 0 K and +0.80% at 300 K, by which temperature it has changed a by +0.14%, b by +0.37% and c by +0.28%. In r²SCAN that moves the gap by −2 and −1 meV, with a slope of 0.000 meV/K near 300 K. A second learned potential, PET-MAD, gives its own expansion, likewise of a structure that it relaxed, by which the gap in r²SCAN moves by −5 and −7 meV, with a slope of −0.017 meV/K. Such potentials' expansions are typically 10 to 20% off measurement, and they often err on which axis expands more.", "In all, the gap lies −109 meV from the static crystal's at 0 K, and −176 meV at 300 K. Near 300 K it changes by −0.408 meV/K: −0.408 by vibrations and 0.000 by expansion. With r²SCAN's static gap of 1.31 eV, that leaves 1.14 eV at 300 K.", "The phonons were calculated in one supercell, of 120 atoms and with one wave vector for its electrons, and interpolated to a mesh of 16×10×10, with a correction for longer polar waves. Halving that mesh moves the shifts at 0 and 300 K by 4 and 3 meV, and the slope by 0.00 meV/K. Another valley lies close to the valence edge, and may shift differently. The conduction edge's shift was taken 0.08 Å⁻¹ from it, at the nearest point that the sums' meshes hold, which makes it less sure."], "on_the_method": {"caveats": ["A second learned potential, PET-MAD, gives its own expansion, likewise of a structure that it relaxed, by which the gap in r²SCAN moves by −5 and −7 meV, with a slope of −0.017 meV/K. Such potentials' expansions are typically 10 to 20% off measurement, and they often err on which axis expands more."]}}, "run_times": {"this_calculation": ["Our DFT code, r²SCAN single point (15 atoms, 72 k-points): 8 s on 4 vCPUs (AMD EPYC).", "Our DFT code, r²SCAN single point, 7 runs (15 atoms, 180 k-points): 5 to 17 s each on 16 vCPUs, summing to 72 s.", "Our DFT code, r²SCAN DFPT permittivity and Born charges with their ground state (15 atoms, 72 k-points, 240-point k-mesh for the density and further k-points of its own for the field's response): 1.9 min on 16 vCPUs (AMD EPYC).", "The learned potential PET-OMAD, relaxation, and quasi-harmonic phonons in supercells (15-atom unit cell): 5.0 min on 4 vCPUs (AMD EPYC).", "Our DFT code, r²SCAN single point with band energies, 7 runs (15 atoms, 45 k-points): from 4 s to 21 s (both of those: bands at 69 k-points) on 16 vCPUs, summing to 64 s.", "Our DFT code, r²SCAN single point with band energies, 8 runs (15 atoms, 45 k-points): from 10 s (bands at 1 k-point) to 14 s (bands at 30 k-points) on 4 vCPUs (Intel Xeon), summing to 96 s.", "The learned potential PET-MAD, relaxation, and quasi-harmonic phonons in supercells (15-atom unit cell): 7.1 min on 4 vCPUs (AMD EPYC)."]}}